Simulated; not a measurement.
{"formula": "ZrTi5Ga3", "space_group": "P6_3/mcm", "property": "Bader charges", "method": {"name": "r²SCAN, with Bader's analysis of the density", "program": "our DFT code", "known_error": "In our tests on over 100 crystals, our DFT code's and VASP's mean charges of an element differed by 0.01 e in the median, and by about 0.3 e at most, in perchlorates, where our DFT code's match a calculation with all the electrons."}, "notes": ["Sites are numbered by element in the order of the structure's list, and are given only where an element's atoms differ by 0.05 e or more.", "A Bader charge is not an oxidation state: in a salt it's usually smaller, and in an alloy it also counts how the atoms share the space.", "Our own script averages the atoms' charges, and gives any maximum of the density on a bond between two like atoms of a non-metal or metalloid to those atoms.", "Electrons between the atoms, as in an electride, count as an atom's unless the density has a maximum there.", "The remaining notes are on the crystal's structure and ground state.", "r²SCAN can give a metal moments that are too large, or that the real one lacks, and can choose the wrong order."], "structure": {"cell": {"a": 7.901, "c": 5.584}, "sites": [["Zr", "2b", 0, 0, 0], ["Ti", "4d", "1/3", "2/3", 0], ["Ti", "6g", 0.3399, 0, 0.25], ["Ga", "6g", 0.6659, 0, 0.25]], "relaxed_in": "r²SCAN", "starting_structure": "a calculated one from the Alexandria database"}, "values": {"mean_charges_e": {"Zr": 0.76, "Ti": 0.86, "Ga": -1.68}, "charges_of_unlike_sites_e": {"Ti1": 0.75, "Ti2": 0.92}, "mean_basin_volumes_Å3": {"Zr": 16.5, "Ti": 13.1, "Ga": 23.0}}, "ground_state": {"method": "r²SCAN", "program": "our DFT code", "energy_above_hull_meV_per_atom": 36, "magnetic_order": "antiferromagnetic"}, "run_times": {"this_property": ["Our DFT code, r²SCAN single point with Bader charges, 2 runs (18 atoms, 480 k-points, spin-polarised): 2.3 to 9.5 min each on 16 vCPUs."]}}